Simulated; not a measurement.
{"formula": "SrRhPtSn2", "space_group": "P4/nmm", "property": "electric field gradients and quadrupole couplings", "method": {"name": "r²SCAN", "program": "dft", "known_error": "These runs use's own PAW data, which differ from the ground state's."}, "notes": ["The gradients are for atoms at rest. Vzz is the tensor's principal value of largest size. A coupling is the size of eQVzz/h, for the isotope's tabulated quadrupole moment Q (Stone, IAEA, INDC(NDS)-0833, 2021). A site's number counts its element's sites in the structure's order.", "Spin–orbit coupling is left out, which can move the gradients at and beside Pt and Sn. In our tests it moved some heavy elements' by next to nothing, and Bi's in Bi₂Se₃ by over half.", "We haven't compared a gradient at Pt with measurement, so the known error doesn't cover it."], "caution": "Some of these results are doubtful; see the notes after them.", "values": {"sites": {"Sr": {"Vzz_1e21_V_per_m2": 1.23, "asymmetry": 0.0, "isotope": "87Sr", "quadrupole_coupling_size_MHz": 9.07, "highest_NQR_line_MHz": 1.51}, "Rh": {"Vzz_1e21_V_per_m2": null}, "Pt": {"Vzz_1e21_V_per_m2": -6.66, "asymmetry": 0.0, "Vzz_axis": "along c (towards a neighbouring Sn)"}, "Sn1": {"Vzz_1e21_V_per_m2": -12.3, "asymmetry": 0.0}, "Sn2": {"Vzz_1e21_V_per_m2": -4.47, "asymmetry": 0.0}}}, "structure": {"origin_choice": 2, "cell": {"a": 4.527, "c": 11.015}, "sites": [["Sr", "2c", 0.25, 0.25, 0.2446], ["Rh", "2a", 0.75, 0.25, 0], ["Pt", "2c", 0.25, 0.25, 0.6339], ["Sn", "2b", 0.75, 0.25, 0.5], ["Sn", "2c", 0.25, 0.25, 0.8781]], "relaxed_in": "r²SCAN", "starting_structure": "a calculated one from the Open Quantum Materials Database"}, "ground_state": {"method": "r²SCAN", "program": "dft", "energy_above_hull_meV_per_atom": 0, "magnetic_order": "none"}, "notes_on_the_results": {"notes": ["In 10²¹ V/m², Vzz comes out as +0.24 (asymmetry 0.00) at Rh. That isn't given as a value, since it changes much with the k-points.", "By Löwdin's projections in the DFT code, Pt's d orbitals hold 9.10 electrons, and dxy + dx²−y² − (dxz + dyz)/2 − dz² is −0.06, with z along the axis of Vzz. These counts move charge from anions to cations, so they compare only between sites with like neighbours, and to about 0.03 electron. A positive imbalance makes Vzz more positive, but uneven p orbitals, which aren't counted, often outweigh it.", "The gradient at Pt is what is left of large parts that cancel.", "At Sr, Sn1 and Sn2, a coarser mesh of k-points may change the gradient by up to a quarter, or by 0.04 × 10²¹ V/m² where it is small."]}, "run_times": {"this_property": ["r²SCAN single point with electric field gradients (10 atoms, 1,690 k-points): 87 s on 4 vCPUs (Intel Xeon).", "r²SCAN single point with electric field gradients on a coarser k-mesh as a check (10 atoms, 784 k-points): 75 s on 4 vCPUs (Intel Xeon).", "r²SCAN single point (10 atoms, 384 k-points): 30 s on 4 vCPUs (AMD EPYC).", "Together these used 13 vCPU-minutes."]}}